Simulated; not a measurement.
{"formula": "RbGe3NbO9", "space_group": "P-6c2", "property": "phonon spectrum", "method": {"name": "harmonic phonons by finite displacements in r²SCAN", "program": "Our DFT code for the forces and phonopy 4.13 for the interpolation, with our own scripts for the force constants and sums", "known_error": "In our tests of r²SCAN, 11 of 136 crystals with a measured structure had an imaginary mode, and in 7 crystals whose lowest mode was at 20i to 73i cm⁻¹, VASP's lay within 9 cm⁻¹ of it."}, "notes": ["The LO–TO splitting is from Born charges and ε∞ found by perturbation theory in our DFT code with r²SCAN.", "The zone's boundary is listed only where a wave doubles the cell.", "A negative frequency is an imaginary one.", "The remaining notes are on the crystal's structure and ground state.", "In a wide-gap oxide of Ti, V, Nb, Ta, Mo or W, the gap in r²SCAN is typically 0 to 15% below the measured edge of absorption, by our tests."], "caution": "Some of these results are doubtful; see the notes after them.", "values": {"has_imaginary_modes": true, "most_imaginary_frequency_cm-1": -15, "most_imaginary_at": "K", "highest_frequency_cm-1": 976, "optical_frequencies_at_gamma_cm-1": [52, 52, 66, 66, 70, 70, 82, 82, 111, 113, 113, 115, 115, 124, 124, 125, 130, 152, 163, 163, 167, 167, 177, 177, 199, 199, 216, 223, 223, 232, 248, 253, 256, 263, 263, 266, 266, 300, 318, 331, 331, 331, 331, 382, 382, 391, 391, 411, 411, 421, 421, 445, 446, 446, 453, 459, 480, 510, 512, 540, 540, 545, 545, 716, 757, 757, 771, 771, 777, 777, 787, 787, 827, 828, 893, 912, 912, 914, 914, 961, 976], "frequencies_at_zone_boundary_cm-1": {"M": [-11, 25, 51, 52, 55, 59, 65, 67, 74, 75, 75, 98, 98, 110, 117, 120, 123, 125, 131, 135, 145, 160, 168, 172, 175, 177, 177, 197, 197, 206, 210, 212, 218, 246, 247, 266, 266, 276, 281, 298, 307, 311, 333, 334, 341, 353, 364, 378, 393, 405, 411, 416, 423, 442, 442, 450, 451, 455, 457, 480, 514, 514, 534, 539, 546, 571, 717, 750, 756, 757, 773, 777, 777, 784, 827, 827, 884, 888, 913, 918, 924, 929, 956, 968], "L": [40, 40, 54, 54, 69, 69, 76, 76, 85, 85, 92, 92, 101, 101, 107, 107, 123, 123, 139, 139, 147, 147, 161, 161, 175, 175, 179, 179, 200, 200, 223, 223, 247, 247, 254, 254, 274, 274, 282, 282, 307, 307, 335, 335, 351, 351, 368, 368, 400, 400, 408, 408, 425, 425, 448, 448, 463, 463, 468, 468, 514, 514, 536, 536, 558, 558, 738, 738, 762, 762, 766, 766, 783, 783, 827, 827, 888, 888, 916, 916, 925, 925, 962, 962], "A": [51, 51, 51, 51, 52, 52, 77, 77, 77, 77, 94, 94, 111, 111, 111, 111, 125, 125, 152, 152, 152, 152, 167, 167, 167, 167, 169, 169, 212, 212, 212, 212, 246, 246, 264, 264, 264, 264, 293, 293, 323, 323, 329, 329, 329, 329, 392, 392, 393, 393, 393, 393, 438, 438, 438, 438, 444, 444, 475, 475, 511, 511, 543, 543, 543, 543, 762, 762, 762, 762, 784, 784, 784, 784, 828, 828, 902, 902, 913, 913, 913, 913, 969, 969]}, "dispersion_cm-1": {"(ζ, 0, 0)": {"ζ = 0": [0, 0, 0, 52, 52, 66, 66, 70, 70, 82, 86, 111, 113, 115, 115, 115, 124, 124, 125, 130, 152, 163, 163, 167, 168, 177, 177, 199, 206, 216, 223, 225, 232, 248, 253, 256, 263, 263, 266, 280, 300, 318, 331, 331, 331, 361, 382, 385, 391, 391, 411, 411, 421, 444, 445, 446, 446, 453, 459, 480, 510, 512, 540, 540, 545, 573, 716, 757, 757, 771, 777, 777, 786, 787, 827, 828, 883, 893, 912, 914, 914, 926, 961, 976], "ζ = 1/4*": [26, 38, 41, 54, 58, 63, 67, 67, 72, 79, 83, 88, 105, 107, 115, 115, 121, 126, 127, 142, 147, 160, 165, 166, 173, 182, 184, 188, 205, 210, 215, 218, 219, 248, 251, 263, 263, 273, 286, 295, 296, 300, 332, 333, 338, 360, 372, 378, 392, 399, 411, 413, 427, 440, 444, 448, 451, 452, 457, 480, 511, 512, 540, 540, 544, 572, 716, 756, 757, 766, 773, 777, 777, 785, 827, 828, 885, 888, 913, 915, 921, 928, 959, 972], "ζ = 1/2": [-11, 25, 51, 52, 55, 59, 65, 67, 74, 75, 75, 98, 98, 110, 117, 120, 123, 125, 131, 135, 145, 160, 168, 172, 175, 177, 177, 197, 197, 206, 210, 212, 218, 246, 247, 266, 266, 276, 281, 298, 307, 311, 333, 334, 341, 353, 364, 378, 393, 405, 411, 416, 423, 442, 442, 450, 451, 455, 457, 480, 514, 514, 534, 539, 546, 571, 717, 750, 756, 757, 773, 777, 777, 784, 827, 827, 884, 888, 913, 918, 924, 929, 956, 968]}, "(ζ, ζ, 0)": {"ζ = 0": [0, 0, 0, 52, 52, 66, 66, 70, 70, 82, 86, 111, 113, 115, 115, 115, 124, 124, 125, 130, 152, 163, 163, 167, 168, 177, 177, 199, 206, 216, 223, 225, 232, 248, 253, 256, 263, 263, 266, 280, 300, 318, 331, 331, 331, 361, 382, 385, 391, 391, 411, 411, 421, 444, 445, 446, 446, 453, 459, 480, 510, 512, 540, 540, 545, 573, 716, 757, 757, 771, 777, 777, 786, 787, 827, 828, 883, 893, 912, 914, 914, 926, 961, 976], "ζ = 1/3": [-15, 43, 55, 55, 58, 58, 64, 68, 71, 72, 80, 94, 99, 105, 110, 120, 121, 127, 132, 142, 149, 149, 152, 168, 176, 190, 192, 194, 198, 200, 207, 207, 224, 244, 247, 263, 269, 272, 285, 299, 307, 328, 330, 333, 341, 345, 365, 377, 385, 410, 413, 415, 419, 443, 444, 452, 453, 455, 468, 470, 512, 519, 530, 539, 547, 569, 717, 747, 756, 757, 772, 777, 777, 785, 827, 828, 884, 894, 914, 916, 923, 928, 955, 967], "ζ = 1/2": [-11, 25, 51, 52, 55, 59, 65, 67, 74, 75, 75, 98, 98, 110, 117, 120, 123, 125, 131, 135, 145, 160, 168, 172, 175, 177, 177, 197, 197, 206, 210, 212, 218, 246, 247, 266, 266, 276, 281, 298, 307, 311, 333, 334, 341, 353, 364, 378, 393, 405, 411, 416, 423, 442, 442, 450, 451, 455, 457, 480, 514, 514, 534, 539, 546, 571, 717, 750, 756, 757, 773, 777, 777, 784, 827, 827, 884, 888, 913, 918, 924, 929, 956, 968]}, "(0, 0, ζ)": {"ζ = 0": [0, 0, 0, 52, 54, 66, 66, 70, 70, 82, 82, 112, 113, 113, 115, 115, 124, 124, 125, 130, 152, 163, 163, 167, 167, 177, 177, 199, 199, 216, 223, 223, 248, 253, 256, 263, 263, 266, 266, 296, 318, 331, 331, 331, 331, 337, 382, 382, 391, 391, 411, 411, 421, 421, 445, 446, 446, 453, 461, 480, 510, 512, 540, 540, 545, 545, 757, 757, 771, 771, 777, 777, 787, 787, 827, 828, 893, 912, 912, 913, 914, 914, 961, 976], "ζ = 1/4*": [25, 25, 46, 52, 59, 66, 66, 74, 74, 85, 85, 98, 98, 117, 119, 120, 120, 128, 137, 137, 154, 162, 162, 163, 163, 174, 174, 198, 203, 203, 220, 220, 240, 253, 262, 262, 267, 267, 277, 296, 318, 330, 330, 330, 330, 333, 385, 385, 391, 392, 403, 403, 429, 429, 444, 444, 444, 447, 468, 479, 510, 512, 541, 541, 544, 544, 758, 758, 767, 767, 780, 780, 786, 786, 827, 828, 896, 909, 912, 912, 914, 914, 964, 974], "ζ = 1/2": [51, 51, 51, 51, 52, 52, 77, 77, 77, 77, 94, 94, 111, 111, 111, 111, 125, 125, 152, 152, 152, 152, 167, 167, 167, 167, 169, 169, 212, 212, 212, 212, 246, 246, 264, 264, 264, 264, 293, 293, 323, 323, 329, 329, 329, 329, 392, 392, 393, 393, 393, 393, 438, 438, 438, 438, 444, 444, 475, 475, 511, 511, 543, 543, 543, 543, 762, 762, 762, 762, 784, 784, 784, 784, 828, 828, 902, 902, 913, 913, 913, 913, 969, 969]}}, "density_of_states": {"bin_width_cm-1": 50, "percent_of_modes": [3, 12, 10, 10, 5, 8, 6, 5, 7, 5, 6, 1, 0, 0, 2, 8, 2, 2, 5, 2], "percent_imaginary": 0.1}, "mean_frequency_cm-1": null, "zero_point_energy_meV_per_atom": null, "vibrational_entropy_J_per_K_mol_atoms": null, "isochoric_heat_capacity_J_per_K_mol_atoms": null}, "measured": ["Measured: highest zone-centre phonon 990 cm⁻¹ (powder, Raman)."], "structure": {"cell": {"a": 7.072, "c": 10.218}, "sites": [["Rb", "2a", 0, 0, 0], ["Ge", "6k", 0.4539, 0.0442, 0.25], ["Nb", "2c", "1/3", "2/3", 0], ["O", "6k", 0.4031, 0.2641, 0.25], ["O", "12l", 0.1059, 0.4359, 0.1105]], "relaxed_in": "r²SCAN", "starting_structure": "a measured one from the Crystallography Open Database"}, "ground_state": {"method": "r²SCAN", "program": "our DFT code", "energy_above_hull_meV_per_atom": 10, "magnetic_order": "none"}, "notes_on_the_results": {"notes": ["The force constants are from frozen waves at 4 distinct wavevectors, on a superlattice that is at least 14 Å across. One more wave was calculated, where the interpolation was imaginary.", "There are imaginary modes at 2 of the 5 wavevectors that were calculated. The lowest calculated mode is 15i cm⁻¹ at K. It has 45% of its kinetic energy on O and 44% on Rb. Rb moves furthest. So the crystal would probably distort at 0 K, unless zero-point motion prevents it. Heat can make such a structure stable, which harmonic phonons can't show.", "The optical frequencies at Γ are without the shift of the longitudinal modes, which takes none above the highest.", "The sums over the modes don't count as values, since they need every mode to be real. With every imaginary mode taken as a real one of the same size, the sums over the zone give a mean frequency of 385 cm⁻¹, a zero-point energy of 71.6 meV per atom, and at 298 K an entropy of 21.8 and a heat capacity of 18.3 J/(K·mol of atoms). The lowest gap in the spectrum runs from 480 to 510 cm⁻¹.", "The dispersion's lines are in the reciprocal axes of the conventional cell, and run from Γ up to the wave that doubles the primitive cell. A point with * is interpolated, which is least sure for the lowest branches, and can make a real mode imaginary. At ζ = 0 the longitudinal modes have their shift for that direction. Here the interpolation may well make the lowest modes too soft."]}, "run_times": {"this_property": ["Our DFT code, r²SCAN single point, 2 runs (28 atoms): 26 s (48 k-points) and 28 s (36 k-points) on 4 vCPUs (AMD EPYC).", "Our DFT code, r²SCAN single point, 90 runs: from 12 s (28 atoms, 48 k-points) to 55 s (84 atoms, 12 k-points) on 16 vCPUs, summing to 41 min.", "Our DFT code, r²SCAN DFPT permittivity and Born charges with their ground state (28 atoms, 48 k-points, further k-points of its own for the field's response): 24 s on 16 vCPUs (AMD EPYC).", "phonopy, phonon spectrum and thermal properties from given force constants (28 atoms): 13 s on 4 vCPUs (Intel Xeon).", "phonopy, phonon density of states from given force constants (28 atoms): 3 s on 4 vCPUs (Intel Xeon).", "phonopy, phonon dispersion from given force constants (28 atoms): 3 s on 4 vCPUs (Intel Xeon).", "Together these used 11 vCPU-hours."]}}